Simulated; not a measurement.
{"formula": "Mn3Pt", "space_group": "P-4m2", "property": "surface energy and work function", "of": {"face": "(0 0 1)", "terminations": ["Mn, with Mn at 0.15 Å beneath it as cut", "MnPt, with Mn at 1.94 Å beneath it as cut"]}, "method": {"name": "r²SCAN on a slab", "program": "dft", "known_error": "In our r²SCAN tests on four faces of Fe and Ni, work functions were 0.25 to 1.0 eV too low, and Fe's mean surface energy matched measurement; other magnets' are untested."}, "notes": ["The slab was started in the crystal's magnetic order, and no other was tried at the face.", "The surface stress is rough: in our test on one face of a metal, it went from 0.8 to 1.9 N/m with the mesh and the thickness.", "The moments are sizes, for each element's outermost atoms, however deep those lie. Each is within a sphere whose radius is about 0.4 of its atom's shortest bond, so a change in that bond at the face changes the value by that alone.", "The cut breaks 27.6 Mn–Mn (2.72 to 2.82 Å) and 27.6 Mn–Pt (2.72 to 2.82 Å) bonds per nm², for the two new faces together.", "The slab's two sides differ, so its energy and stress are their means, and any pair of numbers is in the order of the terminations.", "The slab is bare and stoichiometric. A learned potential (PET-OMat) chose its cut and starting positions, from which r²SCAN relaxed it, with its middle held. A reconstruction may have been missed, and no other thickness was tried.", "The values leave out spin–orbit coupling.", "The remaining notes are on the crystal's structure and ground state.", "r²SCAN can give a metal moments that are too large, or that the real one lacks, and can choose the wrong order.", "r²SCAN's large moments on Mn made several metals' volumes over 5% too large in our tests."], "caution": "The crystal's structure or ground state is in some doubt; see the notes after the results.", "structure": {"cell": {"a": 3.807, "c": 4.023}, "sites": [["Mn", "1a", 0, 0, 0], ["Mn", "2g", 0, 0.5, 0.4818], ["Pt", "1b", 0.5, 0.5, 0]], "relaxed_in": "r²SCAN", "starting_structure": "a measured one from the Crystallography Open Database", "slab": {"atoms": 16, "thickness_A": 16.1, "surface_cell": {"a": 3.81, "b": 3.81, "gamma": 90.0}}}, "values": {"mean_surface_energy_J_per_m2": 1.91, "work_function_eV": [4.51, 4.22], "mean_tensile_surface_stress_averaged_over_directions_N_per_m": 0.7, "outer_atoms_move_out_from_slab_middle_A": [{"Mn": 0.0}, {"Mn": 0.2, "Pt": -0.18}], "moment_within_spheres_of_topmost_atoms_μB": [{"Mn": 4.15}, {"Mn": 4.3}], "their_moment_within_spheres_in_the_crystal_μB": [{"Mn": 3.84}, {"Mn": 3.86}]}, "ground_state": {"method": "r²SCAN", "program": "dft", "energy_above_hull_meV_per_atom": 0, "magnetic_order": "antiferromagnetic"}, "notes_on_the_results": {"notes": ["The remaining notes are on the crystal's structure and ground state.", "The crystal's relaxation began in space group Pm-3m with 4 atoms in the primitive cell, and didn't keep that symmetry.", "Learned potentials relaxed some other structures of this formula and put them higher, and DFT didn't calculate them, so one may still be lower."]}, "run_times": {"this_property": ["The learned potential PET-OMat, first guess at the structure, which DFT may not use (8 atoms): 9 s on 4 vCPUs (AMD EPYC).", "The learned potential PET-OMat, screening and relaxations of candidate slabs, 3 runs (at most 96 atoms): from 25 s (1 face) to 2.8 min (13 faces) on 16 vCPUs, summing to 3.7 min.", "r²SCAN relaxation in a fixed cell, 3 runs (spin-polarised, cell with vacuum): from 2.9 min (16 atoms, 100 k-points, 4 steps) to 11 min (40 atoms, 28 k-points, 5 steps) on 16 vCPUs (AMD EPYC), summing to 25 min.", "r²SCAN single point, 6 runs (spin-polarised): from 44 s (8 atoms, 2,025 k-points) to 15 min (40 atoms, 66 k-points, cell with vacuum) on 16 vCPUs, summing to 28 min.", "Together these used 15 vCPU-hours.", "These runs were for 3 cuts of its faces together."]}}